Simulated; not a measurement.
{"formula": "Cu3TaS4", "space_group": "P-43m", "property": "point defect", "of": {"defect": "interstitial Cu"}, "method": {"name": "DD-RSH-CAM supercell at one k-point, with the atoms held where r²SCAN left them after a search in PBEsol, and corrected for its size", "program": "VASP 6.6.1, with our DFT code for the band gap and the permittivities, and pydefect 0.10.1 for the correction"}, "notes": ["Charges from +3 to −1 were calculated, in a supercell of 48 atoms whose images lie 9.5 Å apart. There, at one mean-value k-point, away from Γ, VASP relaxed nine defect structures with PBEsol, and then, with r²SCAN, the best at each charge that the defect held. A relaxation stops, often at its first step in the second functional, once it is predicted to gain under 4 meV more in the first or 8 meV in the second, and that gain is counted. One that runs out of steps may have up to 50 meV left. The size correction (after Kumagai and Oba) uses a static permittivity of 6.1.", "Where Cu has a partly filled d or f shell, its levels are less sure, since its structures and spins come from semilocal functionals, and a hybrid too can misplace such a shell.", "Each charge's spin was chosen at a k-point that splits degenerate levels, and in PBEsol unless another came close there, so a higher one may be the true one. Only its likeliest places were calculated, so a lower one may have been missed. Only the nearest neighbours are listed, so longer bonds may be left out.", "The remaining notes are on the crystal's structure and ground state.", "r²SCAN puts Cu's and Ag's filled d levels too high, so such a compound's gap is typically 0.6 to 1.1 eV too narrow, and can close."], "caution": "Some of these results are doubtful; see the notes after them.", "values": {"host_band_gap_eV": 3.6, "stable_charges": [1, 0, -1], "transition_levels": [{"charges": "+1/0", "above_valence_band_eV": 2.76, "below_conduction_band_eV": 0.84}, {"charges": "0/-1", "above_valence_band_eV": 3.34, "below_conduction_band_eV": 0.26}]}, "structure": {"cell": {"a": 5.493}, "sites": [["Cu", "3c", 0, 0.5, 0.5], ["Ta", "1b", 0.5, 0.5, 0.5], ["S", "4e", 0.2576, 0.2576, 0.2576]], "relaxed_in": "r²SCAN", "starting_structure": "a calculated one from the Materials Project"}, "ground_state": {"method": "r²SCAN", "program": "our DFT code", "energy_above_hull_meV_per_atom": 0, "magnetic_order": "none"}, "notes_on_the_results": {"notes": ["VASP then ran DD-RSH-CAM on three of the defect's structures and on the perfect cell, with the atoms held. Those are the states that were stable in r²SCAN or might become so, with any other spin that lay lowest in PBEsol but that neither of the two could hold, and the hybrid hasn't tested any other charge. The valence-band top is the perfect cell's highest level, moved by r²SCAN's step from its k-point to the true top, and the gap of 3.6 eV is DD-RSH-CAM's by our DFT code. These values leave out spin–orbit coupling, which narrows the ground state's gap by 0.05 eV. DD-RSH-CAM's share of exact exchange falls from 100% at short range to 17% at long range, which is the inverse of the crystal's electronic permittivity, and is half way between at 0.4 Å. Where a band edge is made of d levels whose shell isn't full, DD-RSH-CAM's gap can be far too wide: by 1 to 3 eV in the monoxides from MnO to NiO (Liu et al., 2020, J. Phys.: Condens. Matter 32, 015502). In our tests it is 0.7 eV too wide in TiO₂, whose shell is empty, and in LiCoO₂, whose cobalt has no moment, it is 6.5 eV where HSE06 gives 4.2. In our tests DD-RSH-CAM gives Cu₂O its measured gap, but makes those of CuCl, CuBr and CuI 0.5 to 0.8 eV too wide.", "As the Fermi level rises through the gap, the defect's charge goes from +1 to 0, then −1. (+1/0) lies 2.76 eV above the valence-band top and 0.84 eV below the conduction-band bottom. (0/−1) lies 3.34 eV above the valence-band top and 0.26 eV below the conduction-band bottom.", "Counting from the valence-band top, the study from r²SCAN's energies, in HSE06's gap of 2.9 eV, has (+1/0) at 2.13 eV; (0/−1) at 2.64 eV. That puts (+1/0) 0.79 eV and (0/−1) 0.28 eV below HSE06's conduction-band bottom. Not all of that study's levels are settled.", "At a charge of +1, it has 3 S at 2.37 Å and 3 Cu at 2.71 Å. At a charge of 0, with one unpaired electron and 56% of the atoms' spin on four Ta and one Cu, it has 3 S at 2.40 Å and 3 Cu at 2.67 Å. At a charge of −1, it has 3 S at 2.41 to 2.48 Å and 3 Cu at 2.62 Å."], "on_the_method": {"known_error": "This sort of defect wasn't checked systematically, but donors' levels deeper than 0.1 eV were 0.4 eV from measured ones on average, and anion vacancies' 0.2 eV."}}, "run_times": {"this_property": ["Our DFT code, r²SCAN DFPT permittivity and Born charges with their ground state (8 atoms, 5×5×5 k-mesh, further k-points of its own for the field's response): 19 s on 4 vCPUs (AMD EPYC).", "Our DFT code, RPA@r²SCAN dielectric matrix at one q-point with its ground state (8 atoms, 4 k-points, 692 empty bands, 150 eV screening cutoff): 10 s on 16 vCPUs (Intel Xeon).", "Our DFT code, DD-RSH-CAM single point (8 atoms, 54 k-points): 10 s on 16 vCPUs (AMD EPYC 9R45).", "Our DFT code, DD-RSH-CAM's screened stand-in single point with band energies (8 atoms, 54 k-points, bands at 4 k-points): 57 s on 16 vCPUs (Intel Xeon).", "Our DFT code, r²SCAN single point (8 atoms, 54 k-points): 5 s on 4 vCPUs (AMD EPYC 9R45).", "Our DFT code, HSE06 single point with band energies (8 atoms, 54 k-points, bands at 4 k-points): 18 s on 16 vCPUs (AMD EPYC).", "Our DFT code, r²SCAN single point with band energies (8 atoms, 108 k-points, bands at 4 k-points): 3 s on 4 vCPUs (AMD EPYC).", "Our DFT code, r²SCAN DFPT Γ-point phonons, permittivity and Born charges with their ground state (8 atoms, 5×5×5 k-mesh, further k-points of its own for the field's response): 19 s on 16 vCPUs (AMD EPYC).", "pydefect, finite-size charge corrections, 12 runs: 2 to 3 s each on 4 vCPUs, summing to 26 s.", "Its runs, timed or not, include those on the perfect crystal, and the semilocal search for the defect's structures."]}}